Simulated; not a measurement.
{"formula": "SrNb8O14", "space_group": "Pbam", "property": "vacancy", "of": {"defect": "Sr vacancy", "charge": 0}, "method": {"name": "r²SCAN supercell, relaxed in a fixed cell", "program": "dft", "known_error": "In 25 pure metals the vacancy's energy was 0.3 eV from the measured one on average and up to 1.1 eV off, and five vacancies other than O's in compounds with a gap were 0.2 to 1.1 eV too low; no alloy or metallic compound was checked, and of magnetic compounds only two oxides, whose O vacancies were 0.3 and 0.9 eV too high."}, "notes": ["It is in a supercell of 92 atoms that repeats every 11.0 Å.", "In the compound the chemical potential of Sr is at most its element's, and wherever it is lower, the vacancy costs less by as much.", "Only the neutral defect was calculated, though in a crystal with a gap a charged one may cost less."], "caution": "Some of these results are doubtful; see the notes after them.", "structure": {"cell": {"a": 9.255, "b": 10.281, "c": 5.949}, "sites": [["Sr", "2a", 0, 0, 0], ["Nb", "4g", 0.1195, 0.335, 0], ["Nb", "4h", 0.117, 0.8371, 0.5], ["Nb", "8i", 0.1253, 0.5767, 0.2313], ["O", "2b", 0, 0, 0.5], ["O", "2d", 0, 0.5, 0.5], ["O", "4g", 0.2365, 0.1514, 0], ["O", "4h", 0.233, 0.6802, 0.5], ["O", "8i", 0.0057, 0.7537, 0.2466], ["O", "8i", 0.2393, 0.9136, 0.2468]], "relaxed_in": "r²SCAN", "starting_structure": "a measured one from the Crystallography Open Database"}, "values": {"formation_energy_with_its_atom_put_in_its_element_eV": 5.18, "the_same_with_no_atom_moved_eV": 6.36, "element_as": "fcc Sr (space group Fm-3m, ferromagnetic in r²SCAN, unlike the real metal; the moments lower that metal by about 8 meV per Sr atom)", "change_of_net_moment_muB": 2.0}, "ground_state": {"method": "r²SCAN", "program": "dft", "energy_above_hull_meV_per_atom": 0, "magnetic_order": "none"}, "notes_on_the_results": {"notes": ["Relaxing moves the nearest atoms: 12 O by 0.04 to 0.20 Å outwards.", "The crystal's gap in r²SCAN is 0.41 eV, and the vacancy leaves 2.0 empty states about 0.1 eV above the valence band.", "Many real oxides, nitrides and halides trap a hole on one or two anions beside a cation's vacancy, and a functional without exact exchange tends to spread it. So such a vacancy's empty levels may lie much deeper in the gap, and nothing here shows that it is a shallow acceptor.", "A learned potential (PET-OMat) gave DFT its first guess, and found no other low minimum by pushing the atoms around this vacancy. Four further starting structures for DFT had a new bond between two of the vacancy's anions. Those gave no clearly lower form.", "The remaining notes are on the crystal's structure and ground state.", "In r²SCAN, a gap as narrow as this crystal's is often half the real one, or less."]}, "run_times": {"this_property": ["The learned potential PET-OMat, relaxations of a supercell with a vacancy (91 atoms, 1 defect position): 67 s on 16 vCPUs (AMD EPYC).", "r²SCAN relaxation in a fixed cell, 7 runs (2×2×2 k-mesh): from 35 s (91 atoms, 7 steps) to 2.2 min (91 atoms, 15 steps) on 16 vCPUs (AMD EPYC), summing to 8.7 min.", "r²SCAN single point, 14 runs (91 atoms, spin-polarised): from 35 s to 5.1 min (both of those: 2×2×2 k-mesh) on 16 vCPUs, summing to 30 min.", "r²SCAN single point (46 atoms, 16 k-points): 16 s on 4 vCPUs (Intel Xeon 6975P-C).", "Together these used 11 vCPU-hours.", "Its runs, timed or not, include those on the perfect crystal, but not any shared ones behind its element's energy."]}}